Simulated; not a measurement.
{"formula": "Ta4BTe8", "space_group": "Pbam", "property": "phonon spectrum", "method": {"name": "harmonic phonons by finite displacements in r²SCAN+rVV10", "program": "The DFT code for the forces and phonopy 4.13 for the interpolation, with our own scripts for the force constants and sums", "known_error": "In our tests on crystals that r²SCAN makes metals without moments, the entropy at 298 K was typically 2% from the measured one and at worst 13% too low (13 crystals), the highest optical frequency at Γ, without any longitudinal shift, typically 4% and at worst 14% (14), and the zone's boundary wasn't tested."}, "notes": ["The force constants are from frozen waves at 12 distinct wavevectors, on a superlattice that is at least 14 Å across.", "The k-mesh stands for a supercell 37 Å across, and not the 48 or more that we aim at in a metal, to keep within our limits on one calculation's memory and time. The softest waves were calculated again with more k-points.", "The electrons are smeared by 0.15 eV, which weakens any anomaly that comes from the Fermi surface.", "The sums over the modes are given whether or not the crystal survives to each temperature, and leave out anharmonicity, thermal expansion and the electrons' part.", "The k-points can move a metal's low modes far: in our tests a denser mesh raised one by half in one metal, and made a large imaginary one real in another.", "An instability that the Fermi surface causes between the calculated wavevectors could be missed, as could a weak one to a uniform strain.", "The Debye temperature is that of a Debye spectrum with the same mean frequency, and can lie far from the usual one, which rests on the sound waves.", "The dispersion's lines are in the reciprocal axes of the conventional cell, and run from Γ up to the wave that doubles the primitive cell. A point with * is interpolated, which is least sure for the lowest branches, and can make a real mode imaginary.", "Wavevectors q are in the reciprocal axes of the conventional cell.", "The values leave out spin–orbit coupling."], "values": {"has_imaginary_modes": false, "highest_frequency_cm-1": 708, "optical_frequencies_at_gamma_cm-1": [21, 35, 39, 44, 49, 52, 58, 61, 66, 67, 68, 69, 70, 74, 74, 79, 80, 81, 84, 85, 88, 92, 94, 98, 98, 102, 104, 117, 118, 118, 118, 118, 118, 119, 119, 120, 122, 124, 126, 126, 127, 130, 131, 132, 132, 139, 139, 148, 150, 154, 159, 161, 162, 165, 165, 166, 169, 172, 173, 178, 179, 192, 194, 200, 201, 209, 210, 220, 221, 574, 574, 610, 610, 706, 708], "frequencies_at_zone_boundary_cm-1": {"q = (0, 1/2, 0)": [18, 18, 21, 21, 33, 33, 45, 45, 49, 49, 64, 64, 69, 69, 71, 71, 76, 76, 79, 79, 83, 83, 85, 85, 93, 93, 99, 99, 104, 104, 116, 116, 117, 117, 118, 118, 119, 119, 123, 123, 124, 124, 127, 127, 131, 131, 132, 132, 139, 139, 148, 148, 157, 157, 161, 161, 166, 166, 168, 168, 172, 172, 178, 178, 193, 193, 200, 200, 209, 209, 221, 221, 574, 574, 610, 610, 707, 707], "q = (1/2, 1/2, 0)": [20, 20, 23, 23, 37, 37, 39, 39, 47, 47, 65, 65, 70, 70, 72, 72, 74, 74, 80, 80, 85, 85, 87, 87, 91, 91, 96, 96, 104, 104, 116, 116, 117, 117, 118, 118, 119, 119, 123, 123, 124, 124, 127, 127, 131, 131, 132, 132, 139, 139, 149, 149, 157, 157, 162, 162, 165, 165, 167, 167, 172, 172, 178, 178, 194, 194, 200, 200, 209, 209, 220, 220, 574, 574, 610, 610, 707, 707], "q = (1/2, 0, 0)": [22, 22, 25, 25, 29, 29, 45, 45, 48, 48, 64, 64, 65, 65, 73, 73, 76, 76, 78, 78, 85, 85, 86, 86, 89, 89, 101, 101, 104, 104, 115, 115, 117, 117, 119, 119, 119, 119, 122, 122, 123, 123, 127, 127, 130, 130, 132, 132, 139, 139, 147, 147, 158, 158, 161, 161, 165, 165, 167, 167, 173, 173, 178, 178, 194, 194, 200, 200, 209, 209, 220, 220, 574, 574, 610, 610, 707, 707], "q = (0, 0, 1/2)": [64, 65, 65, 66, 67, 69, 70, 71, 86, 87, 90, 91, 92, 92, 92, 94, 94, 96, 98, 100, 101, 102, 104, 107, 107, 107, 111, 112, 114, 116, 118, 119, 123, 124, 129, 130, 130, 133, 137, 137, 142, 142, 144, 146, 149, 152, 152, 153, 165, 167, 168, 169, 169, 169, 170, 170, 172, 173, 173, 174, 182, 183, 183, 183, 186, 186, 187, 188, 201, 202, 212, 213, 565, 565, 616, 616, 699, 701], "q = (0, 1/2, 1/2)": [64, 64, 67, 67, 68, 68, 69, 69, 88, 88, 89, 89, 91, 91, 93, 93, 96, 96, 96, 96, 103, 103, 104, 104, 110, 110, 112, 112, 114, 114, 116, 116, 124, 124, 130, 130, 131, 131, 137, 137, 142, 142, 145, 145, 150, 150, 153, 153, 166, 166, 168, 168, 169, 169, 170, 170, 173, 173, 174, 174, 182, 182, 183, 183, 187, 187, 187, 187, 202, 202, 213, 213, 565, 565, 616, 616, 700, 700], "q = (1/2, 0, 1/2)": [65, 65, 66, 66, 67, 67, 71, 71, 90, 90, 90, 90, 90, 90, 94, 94, 95, 95, 96, 96, 102, 102, 105, 105, 110, 110, 112, 112, 114, 114, 116, 116, 124, 124, 130, 130, 130, 130, 136, 136, 142, 142, 145, 145, 151, 151, 152, 152, 166, 166, 168, 168, 169, 169, 170, 170, 173, 173, 174, 174, 182, 182, 183, 183, 186, 186, 187, 187, 202, 202, 213, 213, 565, 565, 616, 616, 700, 700], "q = (1/2, 1/2, 1/2)": [65, 65, 67, 67, 68, 68, 69, 69, 89, 89, 90, 90, 90, 90, 94, 94, 95, 95, 99, 99, 101, 101, 106, 106, 107, 107, 112, 112, 115, 115, 117, 117, 123, 123, 130, 130, 131, 131, 137, 137, 142, 142, 145, 145, 151, 151, 152, 152, 166, 166, 168, 168, 169, 169, 170, 170, 173, 173, 174, 174, 182, 182, 183, 183, 186, 186, 187, 187, 202, 202, 213, 213, 565, 565, 616, 616, 700, 700]}, "dispersion_cm-1": {"(ζ, 0, 0)": {"ζ = 0": [0, 0, 0, 21, 35, 39, 44, 49, 52, 58, 61, 66, 67, 68, 69, 70, 74, 74, 79, 80, 81, 84, 85, 88, 92, 94, 98, 98, 102, 104, 117, 117, 118, 118, 118, 118, 119, 119, 120, 122, 124, 125, 126, 127, 130, 131, 132, 132, 139, 139, 148, 150, 154, 159, 161, 162, 165, 165, 166, 169, 172, 173, 178, 179, 192, 194, 200, 201, 209, 210, 220, 221, 574, 574, 610, 610, 706, 708], "ζ = 1/4*": [11, 13, 16, 25, 31, 35, 45, 49, 49, 52, 62, 66, 66, 67, 70, 72, 75, 75, 78, 80, 82, 84, 85, 87, 91, 92, 100, 100, 103, 104, 116, 116, 117, 117, 119, 119, 119, 119, 121, 122, 124, 124, 127, 127, 130, 131, 132, 132, 139, 139, 148, 148, 156, 159, 161, 162, 165, 165, 166, 168, 172, 173, 178, 179, 193, 194, 199, 200, 209, 209, 220, 221, 574, 574, 610, 610, 707, 707], "ζ = 1/2": [22, 22, 25, 25, 29, 29, 45, 45, 48, 48, 64, 64, 65, 65, 73, 73, 76, 76, 78, 78, 85, 85, 86, 86, 89, 89, 101, 101, 104, 104, 115, 115, 117, 117, 119, 119, 119, 119, 122, 122, 123, 123, 127, 127, 130, 130, 132, 132, 139, 139, 147, 147, 158, 158, 161, 161, 165, 165, 167, 167, 173, 173, 178, 178, 194, 194, 200, 200, 209, 209, 220, 220, 574, 574, 610, 610, 707, 707]}, "(0, ζ, 0)": {"ζ = 0": [0, 0, 0, 21, 35, 39, 44, 49, 52, 58, 61, 66, 67, 68, 69, 70, 74, 74, 79, 80, 81, 84, 85, 88, 92, 94, 98, 98, 102, 104, 117, 117, 118, 118, 118, 118, 119, 119, 120, 122, 124, 125, 126, 127, 130, 131, 132, 132, 139, 139, 148, 150, 154, 159, 161, 162, 165, 165, 166, 169, 172, 173, 178, 179, 192, 194, 200, 201, 209, 210, 220, 221, 574, 574, 610, 610, 706, 708], "ζ = 1/4*": [10, 11, 14, 25, 30, 39, 45, 47, 49, 54, 62, 66, 67, 68, 70, 72, 75, 75, 78, 80, 80, 84, 85, 86, 92, 95, 97, 99, 103, 104, 116, 117, 117, 118, 118, 118, 119, 119, 121, 122, 124, 126, 126, 127, 130, 131, 132, 132, 139, 139, 148, 149, 155, 159, 161, 162, 166, 166, 166, 169, 172, 172, 178, 179, 192, 194, 200, 200, 209, 210, 220, 221, 574, 574, 610, 610, 707, 708], "ζ = 1/2": [18, 18, 21, 21, 33, 33, 45, 45, 49, 49, 64, 64, 69, 69, 71, 71, 76, 76, 79, 79, 83, 83, 85, 85, 93, 93, 99, 99, 104, 104, 116, 116, 117, 117, 118, 118, 119, 119, 123, 123, 124, 124, 127, 127, 131, 131, 132, 132, 139, 139, 148, 148, 157, 157, 161, 161, 166, 166, 168, 168, 172, 172, 178, 178, 193, 193, 200, 200, 209, 209, 221, 221, 574, 574, 610, 610, 707, 707]}, "(0, 0, ζ)": {"ζ = 0": [0, 0, 0, 21, 35, 39, 44, 49, 52, 58, 61, 66, 67, 68, 69, 70, 74, 74, 79, 80, 81, 84, 85, 88, 92, 94, 98, 98, 102, 104, 117, 117, 118, 118, 118, 118, 119, 119, 120, 122, 124, 125, 126, 127, 130, 131, 132, 132, 139, 139, 148, 150, 154, 159, 161, 162, 165, 165, 166, 169, 172, 173, 178, 179, 192, 194, 200, 201, 209, 210, 220, 221, 574, 574, 610, 610, 706, 708], "ζ = 1/4": [35, 41, 42, 44, 49, 51, 51, 60, 65, 70, 70, 74, 74, 75, 75, 80, 85, 86, 88, 94, 97, 97, 98, 98, 100, 100, 102, 105, 107, 110, 116, 117, 117, 118, 123, 123, 125, 125, 136, 137, 139, 140, 141, 141, 143, 145, 146, 146, 155, 155, 160, 162, 163, 165, 167, 167, 169, 170, 172, 172, 173, 174, 177, 177, 188, 189, 191, 192, 208, 208, 210, 210, 568, 569, 615, 615, 702, 702], "ζ = 1/2": [64, 65, 65, 66, 67, 69, 70, 71, 86, 87, 90, 91, 92, 92, 92, 94, 94, 96, 98, 100, 101, 102, 104, 107, 107, 107, 111, 112, 114, 116, 118, 119, 123, 124, 129, 130, 130, 133, 137, 137, 142, 142, 144, 146, 149, 152, 152, 153, 165, 167, 168, 169, 169, 169, 170, 170, 172, 173, 173, 174, 182, 183, 183, 183, 186, 186, 187, 188, 201, 202, 212, 213, 565, 565, 616, 616, 699, 701]}}, "density_of_states": {"bin_width_cm-1": 40, "percent_of_modes": [3, 15, 26, 22, 22, 5, 0, 0, 0, 0, 0, 0, 0, 0, 3, 3, 0, 3]}, "mean_frequency_cm-1": 163, "mean_frequency_by_element_cm-1": {"Ta": 138, "B": 618, "Te": 120}, "debye_temperature_of_the_mean_frequency_K": 314, "widest_gap_cm-1": 344, "branch_groups": [{"branches": 72, "range_cm-1": [0, 221], "kinetic_energy_percent": {"Te": 67, "Ta": 33}}, {"branches": 2, "range_cm-1": [565, 574], "kinetic_energy_percent": {"B": 98}}, {"branches": 2, "range_cm-1": [610, 616], "kinetic_energy_percent": {"B": 98}}, {"branches": 2, "range_cm-1": [699, 708], "kinetic_energy_percent": {"B": 98}}], "zero_point_energy_meV_per_atom": 30.4, "vibrational_free_energy_meV_per_atom": {"50 K": 30, "100 K": 24, "200 K": 1, "298 K": -33, "600 K": -179, "1000 K": -433}, "vibrational_entropy_J_per_K_mol_atoms": {"50 K": 5.3, "100 K": 14.8, "200 K": 28.6, "298 K": 37.6, "600 K": 54.4, "1000 K": 66.9}, "isochoric_heat_capacity_J_per_K_mol_atoms": {"50 K": 9.6, "100 K": 17.5, "200 K": 21.8, "298 K": 23.2, "600 K": 24.4, "1000 K": 24.7}, "isochoric_specific_heat_at_298_K_J_per_g_K": 0.172, "mean_on_site_force_constant_N_per_m": {"Ta": 241, "B": 248, "Te": 123}, "rms_displacement_along_one_axis_at_298_K_Å": {"Ta": 0.074, "B": 0.079, "Te": 0.094}, "rms_displacement_along_one_axis_at_0_K_Å": {"Ta": 0.029, "B": 0.053, "Te": 0.037}, "rms_displacement_by_axis_at_298_K_Å": {"Ta": {"a": 0.078, "b": 0.069, "c": 0.075}, "B": {"a": 0.084, "b": 0.076, "c": 0.075}, "Te": {"a": 0.094, "b": 0.086, "c": 0.1}}}, "structure": {"cell": {"a": 11.26, "b": 16.856, "c": 3.601}, "sites": [["Ta", "4g", 0.1614, 0.0746, 0], ["Ta", "4h", 0.0752, 0.9289, 0.5], ["B", "2a", 0, 0, 0], ["Te", "4g", 0.1209, 0.6721, 0], ["Te", "4g", 0.2053, 0.8278, 0], ["Te", "4h", 0.0908, 0.1902, 0.5], ["Te", "4h", 0.1926, 0.4934, 0.5]], "relaxed_in": "r²SCAN+rVV10", "starting_structure": "a measured one from the Crystallography Open Database"}, "ground_state": {"method": "r²SCAN+rVV10", "program": "dft", "energy_above_hull_meV_per_atom": 0, "magnetic_order": "none"}, "notes_on_the_results": {"notes": ["The zone's boundary is listed only where a wave doubles the cell. The softest mode there has 65% of its kinetic energy on Te and 34% on Ta, and moves the atoms mostly along a. Te moves furthest."]}, "run_times": {"this_property": ["r²SCAN+rVV10 single point, 195 runs: from 23 s (26 atoms, 64 k-points) to 10 min (104 atoms, 16 k-points) on 16 vCPUs, summing to 6.1 h.", "phonopy, phonon spectrum and thermal properties from given force constants (26 atoms): 3 s on 4 vCPUs (AMD EPYC).", "phonopy, phonon density of states from given force constants (26 atoms): 2 s on 4 vCPUs (AMD EPYC).", "phonopy, phonon dispersion from given force constants (26 atoms): 2 s on 4 vCPUs (AMD EPYC).", "Together these used 97 vCPU-hours."]}}